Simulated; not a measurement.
{"formula": "Cu2(PO4)F", "space_group": "C2/c", "property": "electronic permittivity and Born charges", "method": {"name": "HSE06 perturbation theory, with the ions held, on the structure from r²SCAN, in its magnetic order and averaged over that order's domains", "program": "dft", "known_error": "In our tests of HSE06 on 15 magnetic insulators, beside four in which it gave no value or didn't finish, the electronic permittivity was typically 6% from the measured one, and no crystal's mean error was much over 10%, except in two compounds of Eu, whose values were 20 and 51% too high."}, "notes": ["The indices and the reflectance, at normal incidence, hold well below the gap and above the vibrations, and the polarisability is by Clausius and Mossotti's relation. A single permittivity is a mean over directions, and the single index and the reflectance follow from the mean electronic permittivity. The principal indices are listed lowest first, and the birefringence is their spread.", "Tensors have x along a and y in the plane of a and b, and a Born tensor is that of the atom at its site's listed position, with a row for each direction of the field. An element's sites are numbered in the structure's order.", "The structure's stability wasn't tested in HSE06.", "The remaining notes are on the crystal's structure and ground state.", "r²SCAN can choose the wrong magnetic order, or give one to a crystal that really has none."], "caution": "Some of these results are doubtful; see the notes after them.", "values": {"electronic_permittivity": 3.21, "refractive_index": 1.79, "principal_refractive_indices": [1.781, 1.789, 1.808], "birefringence": 0.027, "reflectance_below_the_gap": 0.081, "electronic_polarisability_Å3_per_formula_unit": 8.73, "electronic_permittivity_tensor": [[3.18, 0, -0.01], [0, 3.27, 0], [-0.01, 0, 3.19]], "born_charges_e": [{"site": "Cu1", "mean": 2.36, "tensor": [[2.42, 0.19, 0.02], [0.12, 2.18, 0.13], [0.06, 0.16, 2.47]]}, {"site": "Cu2", "mean": 2.32, "tensor": [[2.2, -0.2, -0.19], [-0.15, 2.61, 0.1], [-0.12, 0.13, 2.14]]}, {"site": "P", "mean": 3.79, "tensor": [[3.91, -0.1, 0.21], [0.08, 3.74, -0.18], [0.07, 0.25, 3.72]]}, {"site": "O1", "mean": -1.78, "tensor": [[-1.39, 0.19, -0.63], [0.22, -1.45, -0.07], [-0.56, -0.12, -2.52]]}, {"site": "O2", "mean": -1.83, "tensor": [[-1.64, 0.36, 0.43], [0.31, -2.41, -0.27], [0.44, -0.29, -1.45]]}, {"site": "O3", "mean": -1.77, "tensor": [[-1.12, 0.2, -0.01], [0.23, -2.49, -0.56], [0, -0.35, -1.7]]}, {"site": "O4", "mean": -1.8, "tensor": [[-2.63, -0.29, -0.1], [-0.31, -1.13, -0.16], [-0.03, -0.25, -1.64]]}, {"site": "F", "mean": -1.27, "tensor": [[-1.75, -0.24, 0.27], [-0.32, -1.04, 0.05], [0.14, -0.01, -1.01]]}]}, "structure": {"cell": {"a": 12.71, "b": 6.179, "c": 10.051, "beta": 119.2}, "sites": [["Cu", "8f", 0.0618, 0.2422, 0.0026], ["Cu", "8f", 0.1524, 0.3832, 0.3489], ["P", "8f", 0.1717, 0.1082, 0.8013], ["O", "8f", 0.0769, 0.0738, 0.6349], ["O", "8f", 0.137, 0.3046, 0.8679], ["O", "8f", 0.1824, 0.0853, 0.402], ["O", "8f", 0.2041, 0.3466, 0.1889], ["F", "8f", 0.0256, 0.3794, 0.4042]], "relaxed_in": "r²SCAN", "starting_structure": "a measured one from the Crystallography Open Database"}, "ground_state": {"method": "r²SCAN", "program": "dft", "energy_above_hull_meV_per_atom": 0, "magnetic_order": "antiferromagnetic"}, "notes_on_the_results": {"notes": ["Where the gap without exact exchange is narrow or closed, as it is here, HSE06's electronic permittivity can be far off.", "The remaining notes are on the crystal's structure and ground state.", "Without a U, the gap in r²SCAN of a compound with moments on an open d shell can be several times too narrow."]}, "run_times": {"this_property": ["HSE06 single point (64 atoms, 18 k-points, spin-polarised): 5.2 min on 16 vCPUs (AMD EPYC).", "HSE06 DFPT permittivity and Born charges with their ground state (64 atoms, 18 k-points, further k-points of its own for the field's response, spin-polarised): 60 min on 32 vCPUs (AMD EPYC).", "Together these used 34 vCPU-hours."]}}